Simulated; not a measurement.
{"formula": "YInF6", "space_group": "Fm-3m", "property": "point defect", "of": {"defect": "O on F's site"}, "method": {"name": "r²SCAN supercell at one k-point, searched from several starting structures in PBEsol, corrected for its size, and set against HSE06's band edges", "program": "VASP 6.6.1, with our DFT code for the band edges and the permittivity, and pydefect 0.10.1 for the correction", "known_error": "Twenty-four acceptors' levels were 0.26 eV from measured ones on average, and mostly too deep; formation energies were 0.5 eV off for Schottky and Frenkel pairs, nearly all in halides, and a like calculation of neutral oxygen vacancies was 0.8 eV off."}, "notes": ["Each charge's spin was chosen at a k-point that splits degenerate levels, and in PBEsol unless another came close there, so a higher one may be the true one. Only the nearest neighbours are listed, so longer bonds may be left out.", "The remaining notes are on the crystal's structure and ground state.", "The gap of a halide in r²SCAN is typically 25 to 35% too narrow, by our tests."], "caution": "Some of these results are doubtful; see the notes after them.", "structure": {"cell": {"a": 8.488}, "sites": [["Y", "4a", 0, 0, 0], ["In", "4b", 0.5, 0.5, 0.5], ["F", "24e", 0.2558, 0, 0]], "relaxed_in": "r²SCAN", "starting_structure": "a calculated one from the Alexandria database"}, "values": {"stable_charges": null, "transition_levels": null, "formation_energy_with_fermi_level_at_valence_band_top_eV": null, "formation_energy_with_fermi_level_in_mid_gap_eV": null}, "ground_state": {"method": "r²SCAN", "program": "our DFT code", "energy_above_hull_meV_per_atom": 53, "magnetic_order": "none"}, "notes_on_the_results": {"notes": ["Charges from +3 to −1 were calculated, in a supercell of 48 atoms whose images lie 10.4 Å apart. There, at one mean-value k-point, away from Γ, VASP relaxed 18 defect structures with PBEsol, and then, with r²SCAN, the best at each charge that the defect held. A relaxation stops, often at its first step in the second functional, once it is predicted to gain under 4 meV more in the first or 8 meV in the second, and that gain is counted. One that runs out of steps may have up to 50 meV left. The size correction (after Kumagai and Oba) uses a static permittivity of 5.5.", "The band edges are HSE06's, by our DFT code, 8.3 eV apart. Aligned by the mean electrostatic potential, HSE06's valence-band top lies 1.10 eV below r²SCAN's, and its conduction-band bottom 0.31 eV above r²SCAN's, whose gap is 6.89 eV with the supercell's settings. Unless it is said below, a deep level stays put while those edges move, so its depth changes by that edge's shift.", "The defect's levels aren't settled, since at a charge of +3 and +2 the whole cell rearranged. Started from the same rearrangement, the perfect supercell gains nothing that matters in PBEsol, so the rearrangement is the defect's own, and reaches too far for this cell.", "The study goes on without counting those runs of the defect, so none of the numbers below is settled. That leaves no calculated state at a charge of +2, though one there may be stable. It may lie far lower, so any formation energy below may be far too high, and any charge beyond those that were calculated is a guess. As the Fermi level rises through the gap, the defect's charge goes from +1 to 0, then −1. (+1/0) lies 1.87 eV above the valence-band top and 6.42 eV below the conduction-band bottom. (0/−1) lies 4.64 eV above the valence-band top and 3.65 eV below the conduction-band bottom. A missing state could only deepen the acceptor level.", "At a charge of −1, it has 1 In at 1.98 Å and 1 Y at 2.02 Å, where F had 1 In at 2.07 Å and 1 Y at 2.17 Å. At a charge of 0, with one unpaired electron and 94% of the atoms' spin on one O, it has 1 In at 2.09 Å and 1 Y at 2.26 Å, where F had 1 In at 2.07 Å and 1 Y at 2.17 Å. At a charge of +1, with two unpaired electrons and 86% of the atoms' spin on one O, it has 1 In at 2.26 Å and 1 Y at 2.43 Å, where F had 1 In at 2.07 Å and 1 Y at 2.17 Å.", "Formation energy, not settled: 2.22 eV with the Fermi level in mid-gap (0.35 eV at the valence-band top and −1.43 eV at the conduction-band bottom), under the conditions of growth that favour the defect most, with chemical potentials, counted from the elements at 0 K, of −1.10 eV for O and −2.70 eV for F, in equilibrium with O₂ gas at 1000 K and 1 bar, solid InF₃ from the Materials Project and solid InOF from the Materials Project. Where the energy is below zero, the defect would form until it had moved the Fermi level. These energies put the crystal 53 meV per atom above its competing phases of other formulas, so it is taken as level with them, which narrows the chemical potentials' range or fixes them.", "At a charge of −1 the defect can capture a hole from the valence-band top, which frees 4.64 eV. Its luminescence isn't settled, since its levels aren't, so these numbers are only for information. The atoms then move, by 3.6 amu^½ Å in mass-weighted distance, and give 1.88 eV to phonons, so the emission peaks at 2.76 eV. Of that relaxation, 0.67 eV is the correction for the cell's size, mostly for the ions' polarisation beyond it. The motion and its forces are only those within the cell. By the forces that set off that motion, the phonons' mean energy is 46 meV, and so the Huang–Rhys factor is 41. That makes the band 0.69 eV wide at half its height in the cold, and 0.82 eV at 300 K. The two states' parabolas cross 1.0 eV up, which is the classical barrier to capture without light. Any error in HSE06's gap passes into these energies.", "At a charge of +3 and +2 at least one starting structure didn't settle, or rearranged the whole cell, and is left out.", "These further numbers aren't settled. States at a charge of +3 and +2 aren't counted, since the whole cell rearranged. If they are counted, then by r²SCAN's own states, at +3, +2, +1, 0 and −1, (+2/+1) lies 1.02 eV above the valence-band top, and the uncounted state at a charge of +3 misses being stable by 0.37 eV."]}, "run_times": {"this_property": ["Our DFT code, r²SCAN single point (8 atoms, 4×4×4 k-mesh): 7 s on 4 vCPUs (Intel Xeon).", "Our DFT code, HSE06 single point (8 atoms, 3×3×3 k-mesh): 4 s on 16 vCPUs (AMD EPYC).", "Our DFT code, r²SCAN single point with band energies (8 atoms, 5×5×5 k-mesh, bands at 4 k-points): 8 s on 4 vCPUs (Intel Xeon).", "Our DFT code, r²SCAN DFPT Γ-point phonons, permittivity and Born charges with their ground state (8 atoms, 4×4×4 k-mesh, further k-points of its own for the field's response): 26 s on 4 vCPUs (AMD EPYC).", "pydefect, finite-size charge corrections, 22 runs: 1 to 3 s each on 4 vCPUs, summing to 48 s.", "Its runs, timed or not, include those on the perfect crystal, and any on an element, but not those behind its hull of competing phases."]}}